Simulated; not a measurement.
{"formula": "Cu2WS4", "space_group": "I-42m", "property": "point defect", "of": {"defect": "Nb on W's site"}, "method": {"name": "r²SCAN+rVV10 supercell at one k-point, searched from several starting structures in PBEsol, corrected for its size, and set against HSE06's band edges", "program": "VASP 6.6.1, with our DFT code for the band edges and the permittivity, and pydefect 0.10.1 for the correction", "known_error": "Twenty-four acceptors' levels were 0.26 eV from measured ones on average, and mostly too deep; formation energies were 0.5 eV off for Schottky and Frenkel pairs, nearly all in halides, and a like calculation of neutral oxygen vacancies was 0.8 eV off."}, "notes": ["Charges from +1 to −1 were calculated, in a supercell of 56 atoms whose images lie 10.8 Å apart. There, at one mean-value k-point, away from Γ, VASP relaxed nine defect structures with PBEsol, and then, with r²SCAN+rVV10, the best at each charge that the defect held. A relaxation stops, often at its first step in the second functional, once it is predicted to gain under 4 meV more in the first or 8 meV in the second, and that gain is counted. One that runs out of steps may have up to 50 meV left. The size correction (after Kumagai and Oba) uses a static permittivity of 5.0 to 7.5 by axis.", "Where Nb has a partly filled d or f shell, its levels are less sure, since r²SCAN misplaces such a shell.", "The remaining notes are on the crystal's structure and ground state.", "r²SCAN+rVV10 puts Cu's and Ag's filled d levels too high, so such a compound's gap is typically 0.6 to 1.1 eV too narrow, and can close."], "caution": "Some of these results are doubtful; see the notes after them.", "values": {"host_band_gap_eV": 2.33, "stable_charges": [0, -1], "transition_levels": [{"charges": "0/-1", "above_valence_band_eV": 0.79, "below_conduction_band_eV": 1.54}], "formation_energy_with_fermi_level_at_valence_band_top_eV": {"+1": 1.46, "0": 0.73, "-1": 1.52}, "formation_energy_with_fermi_level_in_mid_gap_eV": 0.35, "growth_for_these_energies": {"favours_the_defect": "most", "chemical_potentials_from_elements_at_0_K_eV": {"Nb": -3.66, "W": -2.52}, "in_equilibrium_with": ["the phases into which the crystal would decompose, in its place", "solid WS₂ from the Materials Project", "solid CuS from our own calculations", "solid CuNbS₃ (structure by analogy)"]}, "unpaired_electrons": {"0": 1, "-1": 0}}, "structure": {"cell": {"a": 5.393, "c": 10.119}, "sites": [["Cu", "4c", 0, 0.5, 0], ["W", "2a", 0, 0, 0], ["S", "8i", 0.239, 0.239, 0.1274]], "relaxed_in": "r²SCAN+rVV10", "starting_structure": "a measured one from the Crystallography Open Database"}, "ground_state": {"method": "r²SCAN+rVV10", "program": "our DFT code", "energy_above_hull_meV_per_atom": 39, "magnetic_order": "none"}, "repeats": [{"of": "the study of a defect", "report": ["With r²SCAN+rVV10, our DFT code recomputed the charge states that are stable or nearly so, on VASP's structures, with its own PAW files and elemental energies. The conditions of growth, the permittivity and HSE06's shift of the band edges weren't recomputed. Our DFT code's orbitals weren't examined, so VASP's runs decide which states count, and which of them move with a band edge. VASP's values are in brackets. Counting from the valence-band top, it has (0/−1) at 0.79 eV (0.79 eV). The defect's formation energy in mid-gap is 0.25 eV (0.35 eV), and its emission peaks at 1.52 eV (1.51 eV). The band is 0.07 eV wide (0.10 eV) at 300 K. The light is that of the transition that was picked from VASP's levels, and its relaxation is 0.02 eV (0.03 eV).", "VASP finds no donor level, and the states that our DFT code repeated give none.", "The light's figures are only for information in both codes.", "The repeat doesn't remove any doubt that the notes give."], "run_times": {"this_calculation": ["Our DFT code, r²SCAN+rVV10 single point, 4 runs (56 atoms, 1 k-point): from 18 s (charged cell) to 36 s (spin-polarised) on 4 vCPUs (AMD EPYC), summing to 1.7 min.", "pydefect, finite-size charge corrections, 2 runs: 2 s each on 4 vCPUs (AMD EPYC).", "Our DFT code, r²SCAN+rVV10 single point with band energies, 2 runs (7 atoms, 147 k-points): 7 s (bands at 4 k-points) and 9 s (bands at 26 k-points) on 4 vCPUs (AMD EPYC).", "Together these used 8.2 vCPU-minutes."]}}], "notes_on_the_results": {"notes": ["Aligned by the mean electrostatic potential, HSE06's valence-band top lies 0.50 eV below r²SCAN+rVV10's, and its conduction-band bottom 0.23 eV above r²SCAN+rVV10's, whose gap is 1.60 eV with the supercell's settings. These values leave out spin–orbit coupling, which narrows the ground state's gap by 0.02 eV. Unless it is said below, a deep level stays put while those edges move, so its depth changes by that edge's shift.", "At a charge of −1, it has 4 S at 2.32 Å and 4 Cu at 2.72 Å, where W had 4 S at 2.23 Å and 4 Cu at 2.70 Å. At a charge of 0, with one unpaired electron and 44% of the atoms' spin on two S and four Cu, it has 4 S at 2.30 Å and 4 Cu at 2.72 Å, where W had 4 S at 2.23 Å and 4 Cu at 2.70 Å.", "These energies put the crystal 39 meV per atom above its competing phases of other formulas, so it is taken as level with them, which narrows the chemical potentials' range or fixes them.", "The following capture's numbers are only for information, and aren't settled, since its level may in truth be shallow. At a charge of 0 the defect can capture an electron from the conduction-band bottom, which frees 1.54 eV. The atoms then move, by 0.5 amu^½ Å in mass-weighted distance, and give 0.03 eV to phonons, so the emission peaks at 1.51 eV. They relax too little within the cell for the phonons' energy to be told from noise, but by a classical estimate the band is 0.10 eV wide at half its height at 300 K. As it came, that energy is 38 meV, for a Huang–Rhys factor of 0.8, which is only for information. The two states' parabolas cross 17.8 eV up, which is the classical barrier to capture without light. Any error in HSE06's gap passes into these energies.", "These further numbers aren't settled. At a charge of 0 the search for a trapped hole found one that is bound by 0.62 eV, but only 12% of it lies on its leading atom. The distortion that traps the hole costs 0.06 eV, so that its light would peak at 1.65 eV.", "With the Fermi level less than 0.81 eV below the conduction-band bottom its energy is below zero, so it would form until it had pushed the Fermi level back.", "At a charge of +1, where it isn't stable, the last carriers may be the band's own, which only so small a cell holds near the defect. The depth of the level (0/−1) is nearly all the valence-band top's move to HSE06's and the size correction, so it may in truth be shallow. Only the nearest neighbours are listed, so longer bonds may be left out."]}, "run_times": {"this_property": ["Our DFT code, r²SCAN single point, 2 runs (7 atoms): 7 s (75 k-points) and 10 s (245 k-points) on 4 vCPUs (AMD EPYC).", "Our DFT code, r²SCAN single point with band energies, 3 runs (7 atoms, 75 k-points): from 9 s (bands at 12 k-points) to 14 s (bands at 63 k-points) on 4 vCPUs (AMD EPYC), summing to 34 s.", "Our DFT code, HSE06 single point with band energies (7 atoms, 75 k-points, bands at 5 k-points): 45 s on 16 vCPUs (AMD EPYC).", "Our DFT code, r²SCAN single point with band energies (7 atoms, 147 k-points, bands at 4 k-points): 9 s on 4 vCPUs (AMD EPYC).", "Our DFT code, r²SCAN DFPT Γ-point phonons, permittivity and Born charges with their ground state (7 atoms, 5×5×5 k-mesh, further k-points of its own for the field's response): 22 s on 16 vCPUs (AMD EPYC).", "pydefect, finite-size charge corrections, 16 runs: 2 to 3 s each on 4 vCPUs (AMD EPYC), summing to 35 s.", "Its runs, timed or not, include those on the perfect crystal, and any on an element, but not those behind its hull of competing phases."]}}